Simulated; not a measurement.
{"formula": "FeAl3", "space_group": "P4_2/mnm", "property": "point defect", "of": {"defect": "Fe vacancy"}, "method": {"name": "r²SCAN supercell at one k-point, searched from several starting structures in PBEsol, corrected for its size, and set against HSE06's band edges", "program": "VASP 6.6.1, with our DFT code for the band edges and the permittivity, and pydefect 0.10.1 for the correction"}, "notes": ["Charges from +2 to −4 were calculated, in a supercell of 64 atoms whose images lie 10.8 Å apart. There, at one mean-value k-point, away from Γ, VASP relaxed 16 defect structures with PBEsol, and then, with r²SCAN, the best at each charge that the defect held. A relaxation stops, often at its first step in the second functional, once it is predicted to gain under 4 meV more in the first or 8 meV in the second, and that gain is counted. One that runs out of steps may have up to 50 meV left. The size correction (after Kumagai and Oba) uses a static permittivity of 34 to 53 by axis.", "The remaining notes are on the crystal's structure and ground state.", "r²SCAN puts the magnetic metals Cr, Fe and Co too low in energy beside many of their compounds, so one that has been made can seem unstable, most of all where that element is among its competing phases.", "In an intermetallic compound, boride, carbide or silicide of a transition metal, the gap in r²SCAN can be too wide as well as too narrow."], "caution": "Some of these results are doubtful; see the notes after them.", "values": {"host_band_gap_eV": 0.66, "stable_charges": [0, -1], "transition_levels": [{"charges": "0/-1", "above_valence_band_eV": 0.35, "below_conduction_band_eV": 0.31}], "formation_energy_with_fermi_level_at_valence_band_top_eV": {"+2": 2.34, "0": 1.95, "-1": 2.3, "-2": 3.14, "-3": 4.16, "-4": 5.17}, "formation_energy_with_fermi_level_in_mid_gap_eV": 1.95, "growth_for_these_energies": {"favours_the_defect": "most", "chemical_potentials_from_elements_at_0_K_eV": {"Fe": -0.45}, "in_equilibrium_with": ["the phases into which the crystal would decompose, in its place", "solid FeAl₂ (structure by analogy)", "solid Fe₄Al₁₃ from the Materials Project"]}, "unpaired_electrons": {"0": 0, "-1": 1}, "capture_of_a_carrier": {"charge_before": -1, "captures": "hole", "zero_phonon_line_eV": 0.35, "relaxation_energy_eV": 0.06, "mean_phonon_energy_meV": null, "huang_rhys_factor": null, "classical_barrier_to_nonradiative_capture_eV": null, "emission_peak_if_radiative_eV": 0.28, "emission_width_at_300_K_eV": 0.13}}, "structure": {"cell": {"a": 6.239, "c": 6.265}, "sites": [["Fe", "4f", 0.1544, 0.1544, 0], ["Al", "4c", 0, 0.5, 0], ["Al", "8j", 0.344, 0.344, 0.2628]], "relaxed_in": "r²SCAN", "starting_structure": "a calculated one from the Alexandria database"}, "ground_state": {"method": "r²SCAN", "program": "our DFT code", "energy_above_hull_meV_per_atom": 19, "magnetic_order": "none"}, "notes_on_the_results": {"notes": ["Aligned by the mean electrostatic potential, HSE06's valence-band top lies 0.29 eV below r²SCAN's, and its conduction-band bottom 0.10 eV above r²SCAN's, whose gap is 0.27 eV with the supercell's settings. Unless it is said below, a deep level stays put while those edges move, so its depth changes by that edge's shift.", "No positive state was found to be stable in the gap (though the crossing (+2/0) lies only 0.19 eV inside the valence band).", "At a charge of 0, its 8 nearest Al (at first 2.35 to 2.44 Å away) move about 0.05 Å inwards, and its nearest Fe (at first 2.73 Å away) moves by under 0.05 Å on average. At a charge of −1, with one unpaired electron and 31% of the atoms' spin on one Fe, its 8 nearest Al (at first 2.35 to 2.44 Å away) move about 0.05 Å inwards, and its nearest Fe (at first 2.73 Å away) moves by under 0.05 Å on average.", "These energies put the crystal 19 meV per atom above its competing phases of other formulas, which is within the functional's error, so it is taken as level with them, which narrows the chemical potentials' range or fixes them.", "At a charge of −1 the defect can capture a hole from the valence-band top, which frees 0.35 eV. The atoms then move, by 0.5 amu^½ Å in mass-weighted distance, and give 0.06 eV to phonons, so the emission peaks at 0.28 eV. Of that relaxation, 0.04 eV is the correction for the cell's size, mostly for the ions' polarisation beyond it. The motion and its forces are only those within the cell. They relax too little within the cell for the phonons' energy to be told from noise, but by a classical estimate the band is 0.13 eV wide at half its height at 300 K. As it came, that energy is 38 meV, for a Huang–Rhys factor of 1.7, which is only for information. The two states' parabolas cross 0.32 eV up, which is the classical barrier to capture without light. Any error in HSE06's gap passes into these energies. With so little relaxation the barrier can't be told from noise either. In our tests in GaN, this method's emission peaks were 0.15 to 0.9 eV too low.", "At a charge of +2, −2, −3 and −4, where it isn't stable, the last carriers may be the band's own, which only so small a cell holds near the defect. HSE06 may make the gap of a non-magnetic compound of Fe far too wide, as it does pyrite's by over 1 eV, so levels may lie nearer one edge or both than is given. The edges' error also passes into the formation energies of charged states, and of those with a shallow or localised carrier."], "on_the_method": {"known_error": "This sort of defect wasn't checked systematically, but donors' levels deeper than 0.1 eV were 0.4 eV from measured ones on average, and anion vacancies' 0.6 eV; formation energies were 0.5 eV off for Schottky and Frenkel pairs, nearly all in halides, and a like calculation of neutral oxygen vacancies was 0.8 eV off."}}, "run_times": {"this_property": ["Our DFT code, r²SCAN single point (16 atoms, 36 k-points): 6 s on 4 vCPUs (Intel Xeon Platinum 8488C).", "Our DFT code, HSE06 single point with band energies (16 atoms, 54 k-points, bands at 3 k-points): 60 s on 16 vCPUs (Intel Xeon).", "Our DFT code, r²SCAN single point with band energies (16 atoms, 5×5×5 k-mesh, bands at 4 k-points): 8 s on 4 vCPUs (Intel Xeon 6975P-C).", "Our DFT code, r²SCAN DFPT Γ-point phonons, permittivity and Born charges with their ground state (16 atoms, 5×5×5 k-mesh, further k-points of its own for the field's response): 42 s on 16 vCPUs (AMD EPYC).", "pydefect, finite-size charge corrections, 22 runs: 2 to 4 s each on 4 vCPUs, summing to 54 s.", "Its runs, timed or not, include those on the perfect crystal, and any on an element, but not those behind its hull of competing phases."]}}